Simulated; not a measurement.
{"formula": "Cs2AmF6", "space_group": "P-3m1", "property": "magnetic ordering temperature, exchange couplings and magnons", "method": {"name": "r²SCAN fit to collinear orders' energies, with a classical Monte Carlo", "program": "The DFT code and UppASD 6.0.2", "known_error": "Our tests had too few crystals with such spins to give its error."}, "notes": ["These values belong to the calculated collinear order, which may well not be the real one, and another order would have others.", "The couplings are from the energies of collinear orders, with the relaxed crystal held. 12 runs were made, in cells of up to 36 atoms. The k-meshes have 12 to 36 points. The order's distortion, which is averaged out of the structure, is left out of these runs too. It lowers the calculated order, so the model can understate that order's stability and its ordering temperature.", "The Curie–Weiss temperature is much rougher than an ordering temperature, and can have the wrong sign where couplings compete.", "With the same couplings, quantum spins S would have mean-field and Curie–Weiss temperatures (S + 1)/S times as large as these classical ones.", "The remaining notes are on the crystal's structure and ground state.", "Rough estimates, from structures that learned potentials relaxed, put some other structures of this formula higher, and DFT didn't calculate them.", "Nearly all the compounds of Am from which the hull is built are copies of like elements' compounds, so a missing competing phase is likelier than usual.", "A partly filled 5f shell has several states in r²SCAN, and a calculation can end in one that is up to 0.1 eV per atom above the lowest, with another gap and another ranking of the magnetic orders. In our tests against measurement, r²SCAN bound trivalent americium too weakly, by about 0.8 eV for each Am atom, and tetravalent by 0.4. So it can make americium divalent where it really isn't.", "r²SCAN puts the filled 5f levels of americium too high and the empty ones too low, so the real gap may be much wider than r²SCAN's, as it was by 1.5 to 2 eV in our tests of three dioxides.", "r²SCAN can choose the wrong magnetic order, or give one to a crystal that really has none."], "caution": "Some of these results are doubtful; see the notes after them.", "values": {"curie_temperature_K": null}, "structure": {"cell": {"a": 6.613, "c": 4.894}, "sites": [["Cs", "2d", "1/3", "2/3", 0.2941], ["Am", "1a", 0, 0, 0], ["F", "6i", 0.1602, 0.8398, 0.7713]], "relaxed_in": "r²SCAN", "starting_structure": "a guess, made by putting other elements into another crystal's structure, with its cell estimated from like compounds, by learned potentials and a fit to DFT's volumes"}, "ground_state": {"method": "r²SCAN", "program": "dft", "energy_above_hull_meV_per_atom": 0, "magnetic_order": "ferromagnetic", "kind_of_order_is_decided_in_this_method": false}, "notes_on_the_results": {"notes": ["The fit is too poor for any of the figures below to be given as a value. Such a misfit comes from couplings of more than two spins, from orbitals that are filled differently in different orders, or from longer couplings than could be fitted.", "They are fitted to E = −Σ J e·e over pairs of unit vectors, so a positive J favours parallel spins. There are 3 couplings, out to 8.2 Å, which take in those of longer bonds. Of the couplings, 1 is too small to tell from none, and taken as none. The fit misses the energies by 0.09 meV per spin, where those energies span 0.65 meV per spin. The spins are Am 5.0 μB, by the orders' net moments. Spin–orbit coupling is left out, and the functional describes the f moments of Am badly, so what follows may be far from the truth.", "The chief couplings in meV, each with the first atom's number of such neighbours: Am–Am −0.06 (6 at 6.61 Å), +0.04 (12 at 8.23 Å).", "All of one atom's couplings add up to: Am +0.16 meV.", "Cooled in UppASD, the model ends in a spiral with a period of about 7.0 Å, 0.15 meV per spin below this order. That gain is 65.3% of the cooled state's energy. In that state the Am–Am pairs at 6.61 Å that are parallel in this order have a mean cosine of −0.50, and the Am–Am pairs at 8.23 Å that are parallel in this order have a mean cosine of +0.50. The gain is under twice what the fit misses its own energies by, so it doesn't show which state is really lower.", "In a classical Monte Carlo (UppASD) the cooled state orders at 1.3 K, against 1.8 K in mean field. That state isn't the collinear order that was calculated. The Curie–Weiss temperature is +0.62 K for these classical spins.", "The remaining notes are on the crystal's structure and ground state.", "The ground state's moments on americium are the spins alone, without the orbital moments that spin–orbit coupling brings. The real moments on americium, and their order, may be quite different, or they may vanish.", "The magnetic order is undecided, since the lowest states are too close to rank with confidence.", "A distortion to a lower symmetry strains the crystal by up to 1.4% and shifts atoms by up to 0.06 Å, which is averaged out in the structure that is given."]}, "run_times": {"this_property": ["r²SCAN single point, 6 runs (18 atoms, spin-polarised): from 23 s (36 k-points) to 74 s (24 k-points) on 4 vCPUs (Intel Xeon), summing to 4.4 min.", "r²SCAN single point, 6 runs (36 atoms, spin-polarised): from 43 s (12 k-points) to 5.5 min (18 k-points) on 16 vCPUs, summing to 14 min.", "UppASD, classical Heisenberg Monte Carlo temperature scan with the model's ground state (1 spin and 9 couplings per cell, supercells of some thousands of spins): 29 s on 16 vCPUs (AMD EPYC).", "Together these used 4.1 vCPU-hours."]}}